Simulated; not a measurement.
{"material": "amorphous Ge₅Te₈₅Se₁₀", "nominal_atomic_percent": {"Ge": 5.0, "Se": 10.0, "Te": 85.0}, "how_its_cells_were_made": "A learned potential (a NEP) cooled 6 melts of about 100 atoms (starting temperature 1200 K) at 0.7 K/ps, under 0.3 GPa, and another, PET-MAD, annealed them. VASP, in r²SCAN+rVV10 without spin, then relaxed each glass's atoms and volume at 0 K. The melts were cooled under a load, which was chosen to bring six trial glasses near their measured densities. So fast a quench leaves more disorder than a real glass has, and the composition may really crystallise or unmix.", "cell": "Number 4 of 6. One cell's values scatter about the glass's.", "atoms_in_the_cell": {"Ge": 5, "Se": 10, "Te": 85}, "structure": {"method": "A learned potential's quench, last relaxed in r²SCAN+rVV10 by our DFT code.", "cubic_cell_side_angstrom": 15.25, "positions_angstrom": {"Ge": [[12.56, 14.61, 9.07], [2.3, 7.39, 3.05], [10.43, 11.97, 7.32], [11.8, 2.77, 12.44], [15.21, 12.44, 7.75]], "Se": [[1.86, 13.1, 9.12], [10.99, 12.86, 9.49], [13.87, 14.31, 7.1], [5.88, 8.13, 13.79], [15.23, 1.46, 1.29], [10.01, 13.79, 5.81], [1.48, 10.78, 2.22], [8.1, 2.07, 13.39], [0.86, 6.26, 4.58], [3.01, 2.97, 11.32]], "Te": [[9.33, 4.66, 9.74], [6.54, 12.3, 4.33], [8.24, 8.38, 10.97], [0.69, 11.59, 5.35], [11.55, 1.71, 8.54], [4.76, 10.11, 8.87], [3.8, 13.62, 7.36], [10.06, 10.35, 12.01], [9.83, 1.58, 10.74], [11.91, 12.25, 3.88], [12.92, 0.32, 13.53], [9.46, 0.41, 2.65], [12.78, 2.05, 0.72], [12.28, 10.4, 6.35], [9.77, 7.25, 8.24], [11.46, 5.96, 6.46], [13.96, 7.68, 3.74], [3.68, 2.65, 2.78], [5.79, 6.38, 10.28], [6.0, 14.77, 5.41], [6.08, 2.53, 1.4], [13.67, 5.31, 9.75], [11.46, 5.51, 11.4], [1.37, 3.95, 8.41], [13.37, 4.28, 14.39], [8.83, 2.5, 5.99], [1.12, 11.94, 13.57], [9.72, 9.38, 4.09], [7.39, 13.11, 13.78], [0.37, 3.5, 2.88], [10.64, 13.62, 1.12], [7.49, 12.52, 9.52], [13.52, 10.94, 14.33], [1.55, 7.28, 10.09], [11.83, 6.91, 1.04], [3.33, 1.07, 7.66], [4.03, 13.64, 1.2], [8.29, 10.53, 7.5], [2.04, 8.8, 14.12], [3.52, 5.82, 1.4], [5.66, 1.67, 9.11], [3.65, 14.7, 12.1], [4.17, 12.15, 13.54], [5.86, 5.48, 4.06], [11.52, 1.31, 4.31], [4.69, 9.75, 0.11], [2.6, 9.52, 6.51], [4.78, 1.03, 14.55], [8.19, 14.96, 7.36], [3.91, 9.15, 4.07], [9.49, 5.09, 4.71], [1.11, 14.82, 13.48], [3.37, 15.18, 3.5], [7.53, 9.13, 2.37], [0.63, 3.28, 12.67], [0.04, 7.36, 12.63], [6.72, 14.6, 11.56], [0.46, 1.6, 5.14], [7.32, 6.7, 6.1], [1.93, 10.17, 9.76], [12.39, 9.04, 8.87], [14.25, 2.55, 10.51], [0.97, 5.2, 0.44], [14.28, 14.64, 11.06], [6.34, 10.49, 11.22], [12.88, 9.04, 12.42], [6.78, 13.21, 1.71], [3.98, 7.18, 8.01], [3.38, 4.76, 6.66], [14.22, 11.02, 9.81], [10.05, 3.37, 14.47], [14.35, 13.55, 3.83], [10.1, 14.29, 13.73], [6.95, 4.03, 12.02], [14.5, 3.5, 6.66], [4.4, 3.6, 13.36], [9.59, 7.13, 14.54], [0.22, 12.77, 1.23], [6.84, 3.77, 7.62], [11.77, 9.47, 2.12], [0.33, 8.46, 1.47], [3.87, 7.15, 12.35], [12.08, 3.91, 3.6], [7.36, 6.42, 1.83], [9.13, 9.85, 14.61]]}}, "density": {"method": "The volume that VASP's r²SCAN+rVV10 gave after the learned potential's quench.", "known_error": "It was about 4% under the measured density in 32 chalcogenide glasses and films.", "g_per_cm3": 5.62}, "thermal_conductivity": {"method": "Calculated by the harmonic theory of Allen and Feldman, in r²SCAN+rVV10 without spin, by our plane-wave PAW DFT code. That relaxed the cell's atoms again at its volume, to 0.003 eV/Å, and found its force constants by perturbation theory, at 300 eV and Γ. They were interpolated to 4×4×4 wavevectors. The long-ranged forces of the Born charges are left out in this cell, where the filled and empty levels at that k-point, which may be a defect's, lie within 0.5 eV, and the levels there are smeared by 0.05 eV. A mode's diffusivity sums its couplings to the others by the heat flux, and we gave that sum's delta function a Gaussian's standard deviation of 0.27 meV, which is four spacings of the lower half of the modes. The modes have Bose–Einstein statistics, and the structure is frozen at every temperature. Anharmonicity, the long free paths of sound waves, any electrons' heat and a film's interfaces are left out.", "known_error": "It usually reads low, and it failed its check on changes. For about 35 chalcogenide glasses and films at room temperature, it gave a median of about 0.75 of the measured value, and 0.6 to 1.15 for eight in ten. Most bulk selenides read about 0.7, as did Ge₂Sb₂Te₅, the best-measured film, while one laboratory's films and two Te-rich glasses mostly read high. It followed the changes among bulk Ge–Ga–Se glasses, but among like tellurides it did worse than assuming none. Other temperatures are unchecked, and many such glasses soften or crystallise below 600 K.", "at_300_k_w_per_m_k": 0.146, "along_x_y_and_z_at_300_k_w_per_m_k": [0.162, 0.128, 0.15], "by_temperature_w_per_m_k": {"100 K": 0.138, "150 K": 0.143, "200 K": 0.145, "250 K": 0.146, "300 K": 0.146, "400 K": 0.147, "500 K": 0.147, "600 K": 0.147}}, "run_times": ["r²SCAN+rVV10 relaxation, perturbation theory and Allen–Feldman sums in our DFT code (100 atoms): 3,435 s on 16 vCPUs (AMD EPYC)."]}